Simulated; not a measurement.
{"formula": "ZrTi2Fe3", "space_group": "P4/mmm", "property": "plasma frequency and Fermi velocity", "method": {"name": "r²SCAN", "program": "The DFT code and BoltzTraP2 26.3.1", "known_error": "In our tests on 28 metals, its plasma frequencies missed the measured ones by 13% in the median and were mostly too high, most of all in the magnets Fe and FeSn, at 1.7 and 2.6 times the measured."}, "notes": ["BoltzTraP2 interpolated the bands from 216 irreducible k-points. The sums over the Fermi surface are at 300 K, without spin–orbit coupling. The plasma frequency is Drude's, unscreened. All electrons are taken to have one mean free path λ, which isn't calculated. Correlations that make electrons heavier are left out.", "These are the figures of the magnetic order that is given, and can change much with that order.", "The remaining notes are on the crystal's structure and ground state.", "r²SCAN puts the magnetic metals Cr, Fe and Co too low in energy beside many of their compounds, so one that has been made can seem unstable, most of all where that element is among its competing phases.", "r²SCAN can give a metal moments that are too large, or that the real one lacks, and can choose the wrong order."], "values": {"plasma_frequency_eV": 5.19, "rms_fermi_velocity_1e5_m_per_s": 4.36, "resistivity_times_mean_free_path_1e-16_ohm_m2": 9.2, "lowest_plasma_frequency_eV": 4.68, "highest_plasma_frequency_eV": 5.43, "resistivity_times_mean_free_path_along_best_axis_1e-16_ohm_m2": 8.17, "resistivity_times_mean_free_path_along_worst_axis_1e-16_ohm_m2": 12.3, "spin_polarisation_of_current_percent": 39}, "structure": {"cell": {"a": 3.078, "c": 9.272}, "sites": [["Zr", "1a", 0, 0, 0], ["Ti", "2g", 0, 0, 0.3387], ["Fe", "1d", 0.5, 0.5, 0.5], ["Fe", "2h", 0.5, 0.5, 0.1845]], "relaxed_in": "r²SCAN", "starting_structure": "a calculated one from the Alexandria database"}, "ground_state": {"method": "r²SCAN", "program": "dft", "energy_above_hull_meV_per_atom": 83, "magnetic_order": "ferrimagnetic"}, "notes_on_the_results": {"notes": ["The plasma frequency is 5.43 eV in the ab plane and 4.68 along c, with a root mean square of 5.19.", "The resistivity times λ is 8.17 × 10⁻¹⁶ Ω m² in the ab plane and 12.3 along c, with a harmonic mean of 9.20.", "The mean plasma frequency is 4.32 eV for the majority spin and 2.88 eV for the minority spin, which add in squares. In these sums the two spins have 0.27 and 0.52 states per eV and atom, with root-mean-square velocities of 6.24 and 2.98 × 10⁵ m/s. With one relaxation time, the current's spin polarisation is 39%, in favour of the majority spin."]}, "run_times": {"this_property": ["r²SCAN single point with band energies (6 atoms, 1,014 k-points, bands at 98 k-points, spin-polarised): 16 s on 4 vCPUs (AMD EPYC).", "r²SCAN single point with band energies, 2 runs (6 atoms, 1,014 k-points, spin-polarised): 11 s (bands at 216 k-points) and 13 s (bands at 320 k-points) on 16 vCPUs (AMD EPYC).", "BoltzTraP2, band interpolation and Boltzmann transport, 2 runs (6 atoms, 15 bands): 16 s (216 irreducible k-points) and 17 s (98 irreducible k-points) on 4 vCPUs (AMD EPYC).", "Together these used 9.7 vCPU-minutes."]}}